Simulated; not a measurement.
{"formula": "Y3ZrAl8", "space_group": "P3m1", "property": "optical response and colour of a metal", "method": {"name": "r²SCAN", "program": "dft", "known_error": "In our tests on 21 metals, its reflectance near 633 nm missed the measured one by 4 percentage points in the median, but by 19 to 28 in copper, TiN and AuAl₂, and in an earlier test by 38 in VN."}, "notes": ["The spectrum is that of independent particles, without local fields or spin–orbit coupling. The free electrons' damping isn't calculated, but taken as 0.1 eV. The transitions between bands are smeared by 0.1 eV, and their lifetimes, which would smooth peaks and dips, are left out.", "A reflectance is a flat surface's at normal incidence, and the colour is that of its mirror reflection in daylight. They and ε are means over polarisations. The film is free-standing and has that mean ε, and the sunlight is AM1.5G. The sphere is far smaller than the wavelength, and a value for a range is a mean over photon energy.", "The lowest plasmon is taken as the first energy at which ε₁ rises through zero with an ε₂ under 2, or under 5 if that zero is sharp. The strongest peak of energy loss can lie far higher. Over 8 eV ε₁ often grazes zero, so the plasmon can be many eV wide, and another zero could have counted. Its energy hasn't been tested against measurement."], "caution": "The crystal's structure or ground state is in some doubt; see the notes after the results.", "values": {"unscreened_plasma_energy_of_free_electrons_eV": 3.08, "least_unscreened_plasma_energy_over_polarisations_eV": 2.7, "polarisation_of_plasmon_and_onset": "across c", "lowest_plasmon_eV": 14.81, "interband_onset_eV": null, "reflectance_percent": {"450 nm": 55, "550 nm": 55, "633 nm": 56, "650 nm": 56}, "permittivity_at_633_nm": {"ε1": 4.6, "ε2": 27}, "interband_ε2": {"0.5 eV": 72, "0.75 eV": 41, "1 eV": 36, "1.25 eV": 27, "1.5 eV": 24, "2 eV": 27, "3 eV": 20, "5 eV": 8.9}, "colour_CIELAB": {"L*": 79, "a*": 0, "b*": 1, "C*": 1}, "sunlight_absorbed_by_an_opaque_piece_percent": 42, "daylight_through_a_10_nm_film_percent": 18, "width_of_hyperbolic_range_eV": 0.0, "absorption_of_a_small_sphere_in_water_um2_per_um3": {"400 to 700 nm": 11, "700 to 1350 nm": 4.7}, "mean_interband_ε2_from_800_to_2500_nm": 37}, "structure": {"cell": {"a": 5.453, "c": 9.093}, "sites": [["Y", "1a", 0, 0, 0], ["Y", "1a", 0, 0, 0.3674], ["Y", "1b", "1/3", "2/3", 0.5048], ["Zr", "1b", "1/3", "2/3", 0.867], ["Al", "1c", "2/3", "1/3", 0.4371], ["Al", "1c", "2/3", "1/3", 0.9351], ["Al", "3d", 0.4961, 0.5039, 0.1798], ["Al", "3d", 0.8365, 0.1635, 0.6916]], "relaxed_in": "r²SCAN", "starting_structure": "a calculated one from the Alexandria database"}, "ground_state": {"method": "r²SCAN", "program": "dft", "energy_above_hull_meV_per_atom": 30, "magnetic_order": "none"}, "notes_on_the_results": {"notes": ["The free electrons' plasma energy is 3.08 eV (3.3 across c and 2.7 along c). The plasmon is given for light polarised across c, where the crystal conducts best. That polarisation's ε₁ first rises through zero at 0.84 eV, but with an ε₂ of 32 that is too damped to count as a plasmon. The lowest zero that is sharp, or has little loss, is the plasmon at 14.81 eV.", "For light polarised across c, the ε₂ of the transitions between bands is already over 1 at 0.3 eV, the lowest energy that is looked at, so no onset is given. A clear window, in which it stays under 1 just above the plasmon, is looked for only where the plasmon lies under 5 eV.", "The absorption of a small sphere of it in water has no strong, clear peak between 0.5 and 5 eV, but rises to 55 μm² per μm³ by 5 eV. The sphere's plasmon needs ε₁ near −3.5 and a small ε₂.", "From 0.85 eV to 1.66 eV, ε₁ is negative for one polarisation and positive for another, and that is the widest of several such stretches. But to count as hyperbolic it has to be larger in size than ε₂ in both, and no such range is 0.05 eV wide. Within that stretch it comes nearest at 1.20 eV, where ε is 7.2 + 27i across c and −8.5 + 32i along c.", "The remaining notes are on the crystal's structure and ground state.", "Another structure of this formula, one from Alexandria in space group R3m, lies 13 meV per atom below the crystal."]}, "run_times": {"this_property": ["r²SCAN single point with independent-particle optics (12 atoms, 320 k-points, 124 bands, k·p interpolation between the k-points): 2.9 min on 4 vCPUs (Intel Xeon)."]}}